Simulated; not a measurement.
{"formula": "Zr5Pt", "space_group": "P4/mmm", "property": "electric field gradients and quadrupole couplings", "method": {"name": "r²SCAN", "program": "dft", "known_error": "These runs use's own PAW data, which differ from the ground state's."}, "notes": ["The gradients are for atoms at rest. Vzz is the tensor's principal value of largest size. A coupling is the size of eQVzz/h, for the isotope's tabulated quadrupole moment Q (Stone, IAEA, INDC(NDS)-0833, 2021). A site's number counts its element's sites in the structure's order.", "Spin–orbit coupling is left out, which can move the gradients at and beside Pt. In our tests it moved some heavy elements' by next to nothing, and Bi's in Bi₂Se₃ by over half.", "We haven't compared a gradient at Pt with measurement, so the known error doesn't cover it."], "caution": "Some of these results are doubtful; see the notes after them.", "values": {"sites": {"Zr1": {"Vzz_1e21_V_per_m2": 1.4, "asymmetry": 0.0, "isotope": "91Zr", "quadrupole_coupling_size_MHz": 5.95, "highest_NQR_line_MHz": 1.79}, "Zr2": {"Vzz_1e21_V_per_m2": 2.38, "asymmetry": 0.0, "isotope": "91Zr", "quadrupole_coupling_size_MHz": 10.1, "highest_NQR_line_MHz": 3.04}, "Zr3": {"Vzz_1e21_V_per_m2": 3.74, "asymmetry": 0.0, "isotope": "91Zr", "quadrupole_coupling_size_MHz": 15.9, "highest_NQR_line_MHz": 4.78}, "Pt": {"Vzz_1e21_V_per_m2": -21.1, "asymmetry": 0.0, "Vzz_axis": "along c"}}}, "structure": {"cell": {"a": 3.329, "c": 11.725}, "sites": [["Zr", "1a", 0, 0, 0], ["Zr", "2g", 0, 0, 0.359], ["Zr", "2h", 0.5, 0.5, 0.1832], ["Pt", "1d", 0.5, 0.5, 0.5]], "relaxed_in": "r²SCAN", "starting_structure": "a calculated one from the Alexandria database"}, "ground_state": {"method": "r²SCAN", "program": "dft", "energy_above_hull_meV_per_atom": 73, "magnetic_order": "none"}, "notes_on_the_results": {"notes": ["By Löwdin's projections in the DFT code, Pt's d orbitals hold 8.94 electrons, and dxy + dx²−y² − (dxz + dyz)/2 − dz² is +0.05, with z along the axis of Vzz. These counts move charge from anions to cations, so they compare only between sites with like neighbours, and to about 0.03 electron. A positive imbalance makes Vzz more positive, but uneven p orbitals, which aren't counted, often outweigh it.", "The gradient at Pt is what is left of large parts that cancel.", "At Zr1, Zr2 and Zr3, a coarser mesh of k-points may change the gradient by up to a quarter, or by 0.04 × 10²¹ V/m² where it is small."]}, "run_times": {"this_property": ["r²SCAN single point with electric field gradients (6 atoms, 2,890 k-points): 83 s on 4 vCPUs (Intel Xeon).", "r²SCAN single point with electric field gradients on a coarser k-mesh as a check (6 atoms, 1,452 k-points): 33 s on 4 vCPUs (Intel Xeon).", "r²SCAN single point (6 atoms, 726 k-points): 16 s on 4 vCPUs (AMD EPYC).", "Together these used 8.8 vCPU-minutes."]}}